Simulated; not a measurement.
{"formula": "KTlGeTe3", "space_group": "P-1", "property": "orbital make-up of the electronic states", "method": {"name": "r²SCAN+rVV10, with Löwdin's projections of the states", "program": "our DFT code", "known_error": "In our tests on 61 crystals, our DFT code and VASP agreed within 0.05 eV on a centre and 1 point on a share nine times in ten, but another choice of orbitals often changes a share by 10 to 60% of itself, and typically moves a centre by 0.1 eV, or by 0.3 for an early metal's d and 0.7 for a metal's p."}, "notes": ["Our DFT code projects the states on free atoms' orbitals, made orthogonal by Löwdin's method, and our own script averages over energy, so counts and shares are approximate.", "A shell's centre is the mean energy of the middle 80% of its filled states, over all its element's atoms, and its marks are the means around their 10% and 90% points. Its count includes its share of the bonds, so a formally empty shell has one too.", "Energies are from the valence-band top, and states are counted down to −17 eV. A shell may have gaps between its marks, so its centre is a mean and needn't be a level. Weight in a distant band can pull a mark far out, and the centre too.", "The shares of the highest filled and the lowest empty state are means over any states that are degenerate with them. Those within 0.3 eV can differ, since a flatter band nearby can outweigh that state.", "The rest of the states lies in shells that aren't named, such as most elements' outer s, or in no orbital, as between the atoms. Most metals' empty p shells aren't projected on, so their neighbours' counts and shares take in part of that weight.", "These states are calculated without spin–orbit coupling, which would split Te 5p and Tl 6p.", "The remaining notes are on the crystal's structure and ground state.", "Without spin–orbit coupling, a narrow gap in r²SCAN+rVV10 of a compound of Sb, Te, Hg or Tl can be too wide as well as too narrow."], "values": {"filled_shells": {"K 3p": {"electrons_per_atom": 6.0, "centre_eV": -14.02, "lower_mark_eV": -14.1, "upper_mark_eV": -14.0}, "Tl 6s": {"electrons_per_atom": 1.9, "centre_eV": -4.69, "lower_mark_eV": -6.0, "upper_mark_eV": -0.7}, "Tl 6p": {"electrons_per_atom": 1.2, "centre_eV": null, "lower_mark_eV": null, "upper_mark_eV": -0.8}, "Ge 4s": {"electrons_per_atom": 1.4, "centre_eV": -9.23, "lower_mark_eV": -12.7, "upper_mark_eV": -6.3}, "Ge 4p": {"electrons_per_atom": 2.5, "centre_eV": null, "lower_mark_eV": null, "upper_mark_eV": -2.1}, "Te 5s": {"electrons_per_atom": 1.8, "centre_eV": -10.55, "lower_mark_eV": -12.2, "upper_mark_eV": -6.3}, "Te 5p": {"electrons_per_atom": 4.4, "centre_eV": -1.95, "lower_mark_eV": -5.0, "upper_mark_eV": -0.6}}, "shares_within_0.3_eV_of_the_valence_band_top_percent": {"Te 5p": 73, "Tl 6s": 17, "Tl 6p": 4, "Ge 4p": 2, "Ge 4s": 1, "Te 5s": 1, "the rest": 2}, "shares_within_0.3_eV_of_the_conduction_band_bottom_percent": {"Te 5p": 59, "Ge 4s": 21, "Tl 6p": 6, "Ge 4p": 5, "Tl 6s": 2, "Te 5s": 1, "the rest": 5}, "shares_of_the_highest_filled_state_percent": {"Te 5p": 73, "Tl 6s": 20, "Tl 6p": 2, "Ge 4p": 2, "Ge 4s": 1, "the rest": 2}, "shares_of_the_lowest_empty_state_percent": {"Te 5p": 59, "Ge 4s": 21, "Tl 6p": 7, "Ge 4p": 5, "Te 5s": 1, "Tl 6s": 1, "the rest": 5}}, "structure": {"cell": {"a": 6.978, "b": 7.206, "c": 9.177, "alpha": 76.44, "beta": 77.36, "gamma": 73.43}, "sites": [["K", "2i", 0.1601, 0.4977, 0.1828], ["Tl", "2i", 0.3299, 0.787, 0.4302], ["Ge", "2i", 0.1474, 0.9496, 0.8183], ["Te", "2i", 0.1875, 0.1989, 0.5709], ["Te", "2i", 0.2403, 1.0261, 0.0614], ["Te", "2i", 0.3223, 0.5956, 0.7864]], "relaxed_in": "r²SCAN+rVV10", "starting_structure": "a calculated one from the Open Quantum Materials Database"}, "ground_state": {"method": "r²SCAN+rVV10", "program": "our DFT code", "energy_above_hull_meV_per_atom": 23, "magnetic_order": "none"}, "notes_on_the_results": {"notes": ["Part of Tl 6p lies far down, among the s bands, which pull its lower mark down to −11.1 eV, and can pull its centre too, which comes out at −3.20 eV, so neither is given as a value.", "Part of Ge 4p lies far down, among the s bands, which pull its lower mark down to −11.0 eV, and can pull its centre too, which comes out at −4.59 eV, so neither is given as a value.", "The highest energy at which K 3p holds most of the states is −13.94 eV, and the next band begins 1.05 eV above that."]}, "run_times": {"this_property": ["Our DFT code, r²SCAN+rVV10 single point with density of states (12 atoms, 100 k-points, 504-point k-mesh for the density of states): 90 s on 16 vCPUs (Intel Xeon)."]}}